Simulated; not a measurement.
{"formula": "La3NiAg", "space_group": "C2/m", "property": "Bader charges", "method": {"name": "r²SCAN, with Bader's analysis of the density", "program": "our DFT code", "known_error": "In our tests on over 100 crystals, our DFT code's and VASP's mean charges of an element differed by 0.01 e in the median, and by about 0.3 e at most, in perchlorates, where our DFT code's match a calculation with all the electrons."}, "notes": ["Sites are numbered by element in the order of the structure's list, and are given only where an element's atoms differ by 0.05 e or more.", "A Bader charge is not an oxidation state: in a salt it's usually smaller, and in an alloy it also counts how the atoms share the space.", "Our own script averages the atoms' charges, and gives any maximum of the density on a bond between two like atoms of a non-metal or metalloid to those atoms.", "Electrons between the atoms, as in an electride, count as an atom's unless the density has a maximum there."], "values": {"mean_charges_e": {"La": 0.92, "Ni": -1.4, "Ag": -1.36}, "charges_of_unlike_sites_e": {"La1": 0.97, "La2": 0.8, "La3": 0.99}, "mean_basin_volumes_Å3": {"La": 27.7, "Ni": 23.9, "Ag": 31.4}}, "structure": {"cell": {"a": 12.104, "b": 5.227, "c": 9.814, "beta": 116.97}, "sites": [["La", "4i", 0.1197, 0, 0.432], ["La", "4i", 0.3497, 0, 0.8335], ["La", "4i", 0.371, 0, 0.215], ["Ni", "4i", 0.3997, 0, 0.5244], ["Ag", "4i", 0.0801, 0, 0.9344]], "relaxed_in": "r²SCAN", "starting_structure": "a calculated one from the Alexandria database"}, "ground_state": {"method": "r²SCAN", "program": "our DFT code", "energy_above_hull_meV_per_atom": 39, "magnetic_order": "none"}, "notes_on_the_results": {"notes": ["The remaining notes are on the crystal's structure and ground state.", "The crystal's relaxation began in space group P-1 with 10 atoms in the primitive cell, and ended within 0.03 Å of the higher symmetry of space group C2/m."]}, "run_times": {"this_property": ["Our DFT code, r²SCAN single point with Bader charges (10 atoms, 384 k-points): 43 s on 16 vCPUs (Intel Xeon)."]}}